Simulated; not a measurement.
{"material": "amorphous Si₀.₇Al₀.₃O₁.₅₉N₀.₁₈ on GaN", "family": "amorphous insulators on GaN and silicon carbide", "design": {"channel": "GaN", "host": "Si", "guest": "Al", "share": 0.3, "nitrogen": 0.1}, "what": "one periodic stack of amorphous Si₀.₇Al₀.₃O₁.₅₉N₀.₁₈ and GaN(0001), with two interfaces", "formula": "Al14Ga120H18N130O79Si32", "method": "Quenched from the melt with the learned potential PET-MAD, and partly relaxed in r²SCAN with the channel's inner planes held. The barriers use this stack's line-up, HSE06 edges for the channel, and dielectric-dependent PBE0 edges for the vibrating glass. The channel is two mirrored halves, whose backs are capped with hydrogen and face each other across a gap.", "check_against_measurements": {"summary": "Barriers for holes were compared with 18 photoemission values from three groups, mostly of simple oxides on GaN. A change of insulator within one group's values was 0.63 eV off, against 1.03 eV for predicting no change, but among the metal oxides alone it was hardly better than predicting no change. Barriers for electrons failed the same check (1.6 eV off, no better than no change), and oxynitrides, the interface's own dipole and the other properties are unchecked.", "properties": {"barrier for holes": {"bar": "missed, with an error in a change of 0.63 eV, where 0.5 was allowed and predicting no change gives 1.03", "least_change_taken_as_resolved": "0.65 eV"}}, "failed": {"barrier for electrons": "an error in a change of 1.63 eV, against a bar of 0.50 and 1.60 for predicting no change"}}, "known_limit": "Against 12 measured cases on GaN and SiC, ten of this method's conduction edges were within about 0.8 eV, as often high as low. MgO's was about 3 eV too low, and that of an oxide of Al and Ti 1.5 eV too high. So a change in the barrier for electrons between insulators was no better than predicting none.", "caveats": ["By our own rule, a cell is partly crystallised if its cations' strongest Bragg peak is over half a perfect crystal's. Glassy ones have 0.15 to 0.4 of it, and some lie between.", "The hybrid's gaps of these glasses can miss those of real films by about 2 eV either way. Silica's is 9.9 eV against a measured 8.9 (Afanas'ev and Stesmans, 2000), and MgO's barriers on GaN are 2.3 eV for holes and 0.1 for electrons, against a measured 1.2 and 2.8 (Supardan and colleagues, 2019)."], "against_photoemission": "This very pair wasn't compared. In the check's SiO₂ on GaN, the barrier for holes is within 0.1 eV of the median of 2 series of measurements (whose values span 1.2 eV). Nitrogen moves the valence edge, and this design may miss by another amount.", "quench_ps": 13.8, "partly_crystallised": false, "strongest_bragg_peak_of_the_cations": 0.217, "barriers_ev": {"electrons": 4.979, "holes": -0.049}, "r2scan_gap_at_one_k_point_ev": 0.057, "largest_force_left_ev_angstrom": 0.04, "structure_from_learned_potential": {"lattice_angstrom": [[9.567, 5.524, 0.0], [-9.567, 5.524, 0.0], [0.0, 0.0, 48.078]], "sites_fractional": [["Ga", 0.0063, 0.508, 0.5847], ["Ga", 0.1738, 0.8404, 0.5823], ["Ga", 0.0024, 0.0047, 0.5805], ["Ga", 0.1703, 0.3391, 0.5833], ["Ga", 0.3373, 0.6715, 0.5828], ["Ga", 0.3364, 0.1713, 0.5813], ["Ga", 0.5181, 0.5194, 0.5902], ["Ga", 0.6551, 0.8232, 0.5864], ["Ga", 0.5049, 0.0101, 0.5823], ["Ga", 0.6662, 0.3512, 0.5828], ["Ga", 0.8471, 0.6799, 0.5831], ["Ga", 0.8382, 0.1725, 0.5814], ["N", 0.1697, 0.6719, 0.5698], ["N", 0.3377, 0.007, 0.5689], ["N", 0.17, 0.1731, 0.5695], ["N", 0.3424, 0.5044, 0.5722], ["N", 0.5031, 0.842, 0.5704], ["N", 0.4982, 0.3417, 0.5709], ["N", 0.677, 0.6729, 0.571], ["N", 0.8273, 0.9951, 0.5713], ["N", 0.672, 0.1812, 0.5713], ["N", 0.8388, 0.507, 0.5713], ["N", 0.0102, 0.8429, 0.568], ["N", 0.0064, 0.3428, 0.5701], ["Ga", 0.1669, 0.6671, 0.5294], ["Ga", 0.3333, 0.0003, 0.5287], ["Ga", 0.1673, 0.1678, 0.5289], ["Ga", 0.3358, 0.5004, 0.5307], ["Ga", 0.501, 0.8343, 0.5296], ["Ga", 0.4998, 0.3354, 0.5298], ["Ga", 0.6672, 0.6669, 0.5303], ["Ga", 0.8312, 0.9976, 0.5298], ["Ga", 0.6671, 0.1687, 0.5296], ["Ga", 0.8347, 0.5011, 0.5297], ["Ga", 0.0013, 0.834, 0.5284], ["Ga", 0.0018, 0.3356, 0.5294], ["N", 0.0, 0.5, 0.5163], ["N", 0.1667, 0.8333, 0.5163], ["N", 0.0, 0.0, 0.5163], ["N", 0.1667, 0.3333, 0.5163], ["N", 0.3333, 0.6667, 0.5163], ["N", 0.3333, 0.1667, 0.5163], ["N", 0.5, 0.5, 0.5163], ["N", 0.6667, 0.8333, 0.5163], ["N", 0.5, 0.0, 0.5163], ["N", 0.6667, 0.3333, 0.5163], ["N", 0.8333, 0.6667, 0.5163], ["N", 0.8333, 0.1667, 0.5163], ["Ga", 0.0, 0.5, 0.4755], ["Ga", 0.1667, 0.8333, 0.4755], ["Ga", 0.0, 0.0, 0.4755], ["Ga", 0.1667, 0.3333, 0.4755], ["Ga", 0.3333, 0.6667, 0.4755], ["Ga", 0.3333, 0.1667, 0.4755], ["Ga", 0.5, 0.5, 0.4755], ["Ga", 0.6667, 0.8333, 0.4755], ["Ga", 0.5, 0.0, 0.4755], ["Ga", 0.6667, 0.3333, 0.4755], ["Ga", 0.8333, 0.6667, 0.4755], ["Ga", 0.8333, 0.1667, 0.4755], ["N", 0.1667, 0.6667, 0.4622], ["N", 0.3333, 1.0, 0.4622], ["N", 0.1667, 0.1667, 0.4622], ["N", 0.3333, 0.5, 0.4622], ["N", 0.5, 0.8333, 0.4622], ["N", 0.5, 0.3333, 0.4622], ["N", 0.6667, 0.6667, 0.4622], ["N", 0.8333, 1.0, 0.4622], ["N", 0.6667, 0.1667, 0.4622], ["N", 0.8333, 0.5, 0.4622], ["N", 0.0, 0.8333, 0.4622], ["N", 1.0, 0.3333, 0.4622], ["Ga", 0.1667, 0.6667, 0.4215], ["Ga", 0.3333, 1.0, 0.4215], ["Ga", 0.1667, 0.1667, 0.4215], ["Ga", 0.3333, 0.5, 0.4215], ["Ga", 0.5, 0.8333, 0.4215], ["Ga", 0.5, 0.3333, 0.4215], ["Ga", 0.6667, 0.6667, 0.4215], ["Ga", 0.8333, 1.0, 0.4215], ["Ga", 0.6667, 0.1667, 0.4215], ["Ga", 0.8333, 0.5, 0.4215], ["Ga", 0.0, 0.8333, 0.4215], ["Ga", 1.0, 0.3333, 0.4215], ["N", 0.0, 0.5, 0.4082], ["N", 0.1667, 0.8333, 0.4082], ["N", 0.0, 0.0, 0.4082], ["N", 0.1667, 0.3333, 0.4082], ["N", 0.3333, 0.6667, 0.4082], ["N", 0.3333, 0.1667, 0.4082], ["N", 0.5, 0.5, 0.4082], ["N", 0.6667, 0.8333, 0.4082], ["N", 0.5, 0.0, 0.4082], ["N", 0.6667, 0.3333, 0.4082], ["N", 0.8333, 0.6667, 0.4082], ["N", 0.8333, 0.1667, 0.4082], ["Ga", 0.0, 0.5, 0.3675], ["Ga", 0.1667, 0.8333, 0.3675], ["Ga", 0.0, 0.0, 0.3675], ["Ga", 0.1667, 0.3333, 0.3675], ["Ga", 0.3333, 0.6667, 0.3675], ["Ga", 0.3333, 0.1667, 0.3675], ["Ga", 0.5, 0.5, 0.3675], ["Ga", 0.6667, 0.8333, 0.3675], ["Ga", 0.5, 0.0, 0.3675], ["Ga", 0.6667, 0.3333, 0.3675], ["Ga", 0.8333, 0.6667, 0.3675], ["Ga", 0.8333, 0.1667, 0.3675], ["N", 0.1667, 0.6667, 0.3542], ["N", 0.3333, 1.0, 0.3542], ["N", 0.1667, 0.1667, 0.3542], ["N", 0.3333, 0.5, 0.3542], ["N", 0.5, 0.8333, 0.3542], ["N", 0.5, 0.3333, 0.3542], ["N", 0.6667, 0.6667, 0.3542], ["N", 0.8333, 1.0, 0.3542], ["N", 0.6667, 0.1667, 0.3542], ["N", 0.8333, 0.5, 0.3542], ["N", 0.0, 0.8333, 0.3542], ["N", 1.0, 0.3333, 0.3542], ["H", 0.3333, 1.0, 0.333], ["H", 0.1667, 0.1667, 0.333], ["H", 0.3333, 0.5, 0.333], ["H", 0.5, 0.8333, 0.333], ["H", 0.6667, 0.6667, 0.333], ["H", 0.6667, 0.1667, 0.333], ["H", 0.8333, 0.5, 0.333], ["H", 0.0, 0.8333, 0.333], ["H", 1.0, 0.3333, 0.333], ["Ga", 0.0019, 0.493, 0.0032], ["Ga", 0.1533, 0.8254, 0.0002], ["Ga", 0.0054, 0.0045, 0.0029], ["Ga", 0.17, 0.3339, 0.0013], ["Ga", 0.3352, 0.6652, 0.0062], ["Ga", 0.3318, 0.1565, 0.9965], ["Ga", 0.5028, 0.4982, 0.9996], ["Ga", 0.6696, 0.831, 0.0069], ["Ga", 0.4935, 0.9979, 0.9978], ["Ga", 0.6725, 0.34, 0.0015], ["Ga", 0.8354, 0.6733, 0.0014], ["Ga", 0.8358, 0.1651, 0.9973], ["N", 0.1678, 0.6657, 0.0131], ["N", 0.3246, 0.9895, 0.013], ["N", 0.1756, 0.171, 0.0133], ["N", 0.3399, 0.5014, 0.0139], ["N", 0.5026, 0.8346, 0.013], ["N", 0.4997, 0.3288, 0.0117], ["N", 0.6655, 0.6634, 0.0151], ["N", 0.8335, 0.0, 0.0136], ["N", 0.6661, 0.1666, 0.0107], ["N", 0.8378, 0.5048, 0.0137], ["N", 0.9973, 0.8334, 0.0161], ["N", 0.9995, 0.3277, 0.0152], ["Ga", 0.1658, 0.6675, 0.055], ["Ga", 0.3318, 0.9993, 0.0534], ["Ga", 0.1694, 0.1677, 0.054], ["Ga", 0.3342, 0.4985, 0.055], ["Ga", 0.5004, 0.8353, 0.0553], ["Ga", 0.4988, 0.3315, 0.0534], ["Ga", 0.6665, 0.6647, 0.0555], ["Ga", 0.8353, 0.0023, 0.0548], ["Ga", 0.6672, 0.1664, 0.0531], ["Ga", 0.8336, 0.5006, 0.0548], ["Ga", 0.9999, 0.8333, 0.0555], ["Ga", 0.9997, 0.3317, 0.0548], ["N", 0.0, 0.5, 0.0673], ["N", 0.1667, 0.8333, 0.0673], ["N", 0.0, 0.0, 0.0673], ["N", 0.1667, 0.3333, 0.0673], ["N", 0.3333, 0.6667, 0.0673], ["N", 0.3333, 0.1667, 0.0673], ["N", 0.5, 0.5, 0.0673], ["N", 0.6667, 0.8333, 0.0673], ["N", 0.5, 0.0, 0.0673], ["N", 0.6667, 0.3333, 0.0673], ["N", 0.8333, 0.6667, 0.0673], ["N", 0.8333, 0.1667, 0.0673], ["Ga", 0.0, 0.5, 0.108], ["Ga", 0.1667, 0.8333, 0.108], ["Ga", 0.0, 0.0, 0.108], ["Ga", 0.1667, 0.3333, 0.108], ["Ga", 0.3333, 0.6667, 0.108], ["Ga", 0.3333, 0.1667, 0.108], ["Ga", 0.5, 0.5, 0.108], ["Ga", 0.6667, 0.8333, 0.108], ["Ga", 0.5, 0.0, 0.108], ["Ga", 0.6667, 0.3333, 0.108], ["Ga", 0.8333, 0.6667, 0.108], ["Ga", 0.8333, 0.1667, 0.108], ["N", 0.1667, 0.6667, 0.1214], ["N", 0.3333, 1.0, 0.1214], ["N", 0.1667, 0.1667, 0.1214], ["N", 0.3333, 0.5, 0.1214], ["N", 0.5, 0.8333, 0.1214], ["N", 0.5, 0.3333, 0.1214], ["N", 0.6667, 0.6667, 0.1214], ["N", 0.8333, 1.0, 0.1214], ["N", 0.6667, 0.1667, 0.1214], ["N", 0.8333, 0.5, 0.1214], ["N", 0.0, 0.8333, 0.1214], ["N", 1.0, 0.3333, 0.1214], ["Ga", 0.1667, 0.6667, 0.1621], ["Ga", 0.3333, 1.0, 0.1621], ["Ga", 0.1667, 0.1667, 0.1621], ["Ga", 0.3333, 0.5, 0.1621], ["Ga", 0.5, 0.8333, 0.1621], ["Ga", 0.5, 0.3333, 0.1621], ["Ga", 0.6667, 0.6667, 0.1621], ["Ga", 0.8333, 1.0, 0.1621], ["Ga", 0.6667, 0.1667, 0.1621], ["Ga", 0.8333, 0.5, 0.1621], ["Ga", 0.0, 0.8333, 0.1621], ["Ga", 1.0, 0.3333, 0.1621], ["N", 0.0, 0.5, 0.1754], ["N", 0.1667, 0.8333, 0.1754], ["N", 0.0, 0.0, 0.1754], ["N", 0.1667, 0.3333, 0.1754], ["N", 0.3333, 0.6667, 0.1754], ["N", 0.3333, 0.1667, 0.1754], ["N", 0.5, 0.5, 0.1754], ["N", 0.6667, 0.8333, 0.1754], ["N", 0.5, 0.0, 0.1754], ["N", 0.6667, 0.3333, 0.1754], ["N", 0.8333, 0.6667, 0.1754], ["N", 0.8333, 0.1667, 0.1754], ["Ga", 0.0, 0.5, 0.2161], ["Ga", 0.1667, 0.8333, 0.2161], ["Ga", 0.0, 0.0, 0.2161], ["Ga", 0.1667, 0.3333, 0.2161], ["Ga", 0.3333, 0.6667, 0.2161], ["Ga", 0.3333, 0.1667, 0.2161], ["Ga", 0.5, 0.5, 0.2161], ["Ga", 0.6667, 0.8333, 0.2161], ["Ga", 0.5, 0.0, 0.2161], ["Ga", 0.6667, 0.3333, 0.2161], ["Ga", 0.8333, 0.6667, 0.2161], ["Ga", 0.8333, 0.1667, 0.2161], ["N", 0.1667, 0.6667, 0.2294], ["N", 0.3333, 1.0, 0.2294], ["N", 0.1667, 0.1667, 0.2294], ["N", 0.3333, 0.5, 0.2294], ["N", 0.5, 0.8333, 0.2294], ["N", 0.5, 0.3333, 0.2294], ["N", 0.6667, 0.6667, 0.2294], ["N", 0.8333, 1.0, 0.2294], ["N", 0.6667, 0.1667, 0.2294], ["N", 0.8333, 0.5, 0.2294], ["N", 0.0, 0.8333, 0.2294], ["N", 1.0, 0.3333, 0.2294], ["H", 0.3333, 1.0, 0.2506], ["H", 0.1667, 0.1667, 0.2506], ["H", 0.3333, 0.5, 0.2506], ["H", 0.5, 0.8333, 0.2506], ["H", 0.6667, 0.6667, 0.2506], ["H", 0.6667, 0.1667, 0.2506], ["H", 0.8333, 0.5, 0.2506], ["H", 0.0, 0.8333, 0.2506], ["H", 1.0, 0.3333, 0.2506], ["O", 0.2221, 0.2478, 0.6689], ["O", 0.7333, 0.1419, 0.6605], ["O", 0.8103, 0.3179, 0.7682], ["O", 0.7493, 0.9209, 0.6394], ["O", 0.6053, 0.0181, 0.8166], ["N", 0.195, 0.8683, 0.624], ["Al", 0.8983, 0.9042, 0.7972], ["O", 0.3604, 0.0111, 0.6676], ["O", 0.1918, 0.7851, 0.8749], ["O", 0.5037, 0.9143, 0.8894], ["O", 0.8111, 0.8375, 0.8795], ["Si", 0.3738, 0.6869, 0.8293], ["O", 0.7907, 0.4608, 0.656], ["O", 0.5297, 0.239, 0.8177], ["O", 0.5329, 0.7519, 0.8141], ["O", 0.4196, 0.5329, 0.7142], ["O", 0.3229, 0.8714, 0.7149], ["O", 0.2388, 0.972, 0.8384], ["O", 0.5452, 0.521, 0.9631], ["Si", 0.1889, 0.8114, 0.8416], ["O", 0.6237, 0.4711, 0.6181], ["Si", 0.9585, 0.503, 0.6553], ["O", 0.2498, 0.8738, 0.769], ["O", 0.1701, 0.306, 0.6214], ["N", 0.3337, 0.5193, 0.6586], ["O", 0.3223, 0.2318, 0.7839], ["O", 0.4549, 0.1194, 0.7439], ["N", 0.2867, 0.2529, 0.8329], ["O", 0.181, 0.3784, 0.9648], ["Si", 0.583, 0.0809, 0.8938], ["Al", 0.1874, 0.1696, 0.6355], ["O", 0.6461, 0.3822, 0.7323], ["Si", 0.716, 0.8011, 0.6639], ["O", 0.5204, 0.8988, 0.767], ["Si", 0.2081, 0.2329, 0.7039], ["Al", 0.3996, 0.9286, 0.7494], ["O", 0.0273, 0.7106, 0.8321], ["Al", 0.9882, 0.3513, 0.7033], ["O", 0.1355, 0.0165, 0.7546], ["O", 0.7252, 0.1269, 0.9122], ["Si", 0.1789, 0.462, 0.7888], ["Al", 0.3058, 0.1412, 0.7523], ["O", 0.7988, 0.7352, 0.8187], ["O", 0.3621, 0.7877, 0.662], ["Si", 0.9134, 0.6838, 0.8079], ["O", 0.0118, 0.4772, 0.9643], ["Si", 0.8681, 0.1543, 0.9247], ["N", 0.068, 0.6583, 0.671], ["Si", 0.9741, 0.8435, 0.9511], ["O", 0.4569, 0.9554, 0.9618], ["Si", 0.9461, 0.946, 0.8954], ["O", 0.5917, 0.5886, 0.8585], ["Si", 0.2674, 0.505, 0.7264], ["O", 0.8147, 0.884, 0.6907], ["O", 0.9184, 0.7305, 0.6184], ["O", 0.3318, 0.1515, 0.6236], ["Si", 0.4262, 0.6816, 0.6442], ["O", 0.7705, 0.4898, 0.9576], ["O", 0.3538, 0.1242, 0.9605], ["O", 0.7054, 0.5933, 0.9146], ["O", 0.3043, 0.6738, 0.6205], ["O", 0.0478, 0.7559, 0.7311], ["Si", 0.3534, 0.0177, 0.6341], ["O", 0.7617, 0.6878, 0.6559], ["Al", 0.1746, 0.0777, 0.8472], ["O", 0.7989, 0.2266, 0.7126], ["Si", 0.1827, 0.2064, 0.8041], ["Al", 0.6623, 0.6788, 0.888], ["O", 0.2835, 0.5363, 0.8149], ["O", 0.3917, 0.6743, 0.8621], ["O", 0.4882, 0.0273, 0.6199], ["Si", 0.5091, 0.2524, 0.7192], ["O", 0.0369, 0.6297, 0.9157], ["O", 0.7645, 0.9345, 0.789], ["Si", 0.1916, 0.7501, 0.9069], ["O", 0.0336, 0.742, 0.9662], ["O", 0.0476, 0.4849, 0.7929], ["N", 0.3514, 0.2462, 0.7196], ["O", 0.0528, 0.0106, 0.6188], ["Si", 0.8285, 0.0918, 0.6448], ["O", 0.8166, 0.2988, 0.8231], ["Al", 0.6403, 0.1789, 0.8301], ["Si", 0.6827, 0.5198, 0.6505], ["Si", 0.4023, 0.9089, 0.6859], ["O", 0.4887, 0.113, 0.9162], ["O", 0.5528, 0.4692, 0.6732], ["O", 0.0263, 0.5472, 0.6227], ["Si", 0.4387, 0.3104, 0.8134], ["O", 0.0435, 0.9174, 0.6649], ["O", 0.806, 0.7343, 0.9635], ["Al", 0.094, 0.6591, 0.7098], ["O", 0.9568, 0.4796, 0.7196], ["Al", 0.1901, 0.71, 0.6417], ["O", 0.88, 0.1803, 0.6174], ["O", 0.5224, 0.4735, 0.8063], ["Al", 0.6128, 0.629, 0.8244], ["N", 0.5501, 0.7235, 0.6717], ["O", 0.0025, 0.3176, 0.9187], ["O", 0.2231, 0.6111, 0.7149], ["Si", 0.3853, 0.0215, 0.9407], ["O", 0.2691, 0.5137, 0.7603], ["N", 0.8888, 0.1901, 0.9609], ["Si", 0.0392, 0.8644, 0.6331], ["O", 0.9805, 0.8536, 0.9187], ["O", 0.0819, 0.0411, 0.8776], ["O", 0.5473, 0.713, 0.9071], ["Al", 0.1596, 0.3773, 0.6551], ["Al", 0.9494, 0.5714, 0.9454], ["O", 0.5342, 0.69, 0.6158], ["O", 0.6153, 0.1657, 0.8663], ["Si", 0.0347, 0.3465, 0.9516], ["Si", 0.6712, 0.1443, 0.6904], ["O", 0.8343, 0.522, 0.8002], ["Si", 0.9738, 0.9928, 0.6829], ["O", 0.2962, 0.7758, 0.8254], ["N", 0.9753, 0.8033, 0.7828], ["O", 0.0517, 0.0528, 0.8144], ["Si", 0.8756, 0.3986, 0.7968], ["O", 0.0736, 0.075, 0.7078], ["O", 0.9112, 0.0418, 0.9165], ["O", 0.9621, 0.1112, 0.6634], ["O", 0.1178, 0.2937, 0.791], ["O", 0.5648, 0.9805, 0.6962], ["Si", 0.1008, 0.8549, 0.7582], ["Si", 0.4392, 0.747, 0.8925], ["Si", 0.4643, 0.5506, 0.6815], ["O", 0.2993, 0.6923, 0.912], ["N", 0.0033, 0.3828, 0.666], ["O", 0.0391, 0.9883, 0.9669], ["O", 0.2453, 0.8878, 0.928], ["Si", 0.6112, 0.9143, 0.7945], ["Al", 0.7959, 0.3698, 0.7359], ["O", 0.5732, 0.215, 0.6919], ["Si", 0.6885, 0.5736, 0.9465], ["N", 0.146, 0.3402, 0.7144]]}, "structure_after_r2scan": {"lattice_angstrom": [[9.567, 5.524, 0.0], [-9.567, 5.524, 0.0], [0.0, 0.0, 48.078]], "sites_fractional": [["Ga", 0.0012, 0.5021, 0.5849], ["Ga", 0.1704, 0.8348, 0.5822], ["Ga", 0.9986, 0.9985, 0.5802], ["Ga", 0.1654, 0.3323, 0.5838], ["Ga", 0.3344, 0.6656, 0.5828], ["Ga", 0.3321, 0.1658, 0.5818], ["Ga", 0.5122, 0.5138, 0.5896], ["Ga", 0.6524, 0.8186, 0.5873], ["Ga", 0.5016, 0.0062, 0.5826], ["Ga", 0.6609, 0.3489, 0.5846], ["Ga", 0.8434, 0.6738, 0.5823], ["Ga", 0.833, 0.1674, 0.5815], ["N", 0.1659, 0.6665, 0.5697], ["N", 0.3341, 0.0025, 0.5689], ["N", 0.1664, 0.1675, 0.5694], ["N", 0.3358, 0.4977, 0.5717], ["N", 0.5009, 0.838, 0.5707], ["N", 0.4929, 0.3359, 0.5706], ["N", 0.6736, 0.6687, 0.5709], ["N", 0.825, 0.9915, 0.5711], ["N", 0.6674, 0.1782, 0.5715], ["N", 0.8344, 0.5012, 0.5709], ["N", 0.0073, 0.838, 0.5676], ["N", 0.0021, 0.337, 0.5703], ["Ga", 0.1663, 0.6664, 0.5296], ["Ga", 0.333, 0.0001, 0.5289], ["Ga", 0.1672, 0.1674, 0.5291], ["Ga", 0.3345, 0.499, 0.5308], ["Ga", 0.5009, 0.834, 0.53], ["Ga", 0.4992, 0.3346, 0.53], ["Ga", 0.6669, 0.6668, 0.5304], ["Ga", 0.8307, 0.9972, 0.53], ["Ga", 0.6664, 0.169, 0.5302], ["Ga", 0.8337, 0.4998, 0.53], ["Ga", 0.0011, 0.8335, 0.5284], ["Ga", 0.0014, 0.335, 0.5298], ["N", 0.0, 0.5, 0.5163], ["N", 0.1667, 0.8333, 0.5163], ["N", 0.0, 0.0, 0.5163], ["N", 0.1667, 0.3333, 0.5163], ["N", 0.3333, 0.6667, 0.5163], ["N", 0.3333, 0.1667, 0.5163], ["N", 0.5, 0.5, 0.5163], ["N", 0.6667, 0.8333, 0.5163], ["N", 0.5, 0.0, 0.5163], ["N", 0.6667, 0.3333, 0.5163], ["N", 0.8333, 0.6667, 0.5163], ["N", 0.8333, 0.1667, 0.5163], ["Ga", 0.0, 0.5, 0.4755], ["Ga", 0.1667, 0.8333, 0.4755], ["Ga", 0.0, 0.0, 0.4755], ["Ga", 0.1667, 0.3333, 0.4755], ["Ga", 0.3333, 0.6667, 0.4755], ["Ga", 0.3333, 0.1667, 0.4755], ["Ga", 0.5, 0.5, 0.4755], ["Ga", 0.6667, 0.8333, 0.4755], ["Ga", 0.5, 0.0, 0.4755], ["Ga", 0.6667, 0.3333, 0.4755], ["Ga", 0.8333, 0.6667, 0.4755], ["Ga", 0.8333, 0.1667, 0.4755], ["N", 0.1667, 0.6667, 0.4622], ["N", 0.3333, 1.0, 0.4622], ["N", 0.1667, 0.1667, 0.4622], ["N", 0.3333, 0.5, 0.4622], ["N", 0.5, 0.8333, 0.4622], ["N", 0.5, 0.3333, 0.4622], ["N", 0.6667, 0.6667, 0.4622], ["N", 0.8333, 1.0, 0.4622], ["N", 0.6667, 0.1667, 0.4622], ["N", 0.8333, 0.5, 0.4622], ["N", 0.0, 0.8333, 0.4622], ["N", 1.0, 0.3333, 0.4622], ["Ga", 0.1667, 0.6667, 0.4215], ["Ga", 0.3333, 1.0, 0.4215], ["Ga", 0.1667, 0.1667, 0.4215], ["Ga", 0.3333, 0.5, 0.4215], ["Ga", 0.5, 0.8333, 0.4215], ["Ga", 0.5, 0.3333, 0.4215], ["Ga", 0.6667, 0.6667, 0.4215], ["Ga", 0.8333, 1.0, 0.4215], ["Ga", 0.6667, 0.1667, 0.4215], ["Ga", 0.8333, 0.5, 0.4215], ["Ga", 0.0, 0.8333, 0.4215], ["Ga", 1.0, 0.3333, 0.4215], ["N", 0.0, 0.5, 0.4082], ["N", 0.1667, 0.8333, 0.4082], ["N", 0.0, 0.0, 0.4082], ["N", 0.1667, 0.3333, 0.4082], ["N", 0.3333, 0.6667, 0.4082], ["N", 0.3333, 0.1667, 0.4082], ["N", 0.5, 0.5, 0.4082], ["N", 0.6667, 0.8333, 0.4082], ["N", 0.5, 0.0, 0.4082], ["N", 0.6667, 0.3333, 0.4082], ["N", 0.8333, 0.6667, 0.4082], ["N", 0.8333, 0.1667, 0.4082], ["Ga", 0.0, 0.5, 0.3675], ["Ga", 0.1667, 0.8333, 0.3675], ["Ga", 0.0, 0.0, 0.3675], ["Ga", 0.1667, 0.3333, 0.3675], ["Ga", 0.3333, 0.6667, 0.3675], ["Ga", 0.3333, 0.1667, 0.3675], ["Ga", 0.5, 0.5, 0.3675], ["Ga", 0.6667, 0.8333, 0.3675], ["Ga", 0.5, 0.0, 0.3675], ["Ga", 0.6667, 0.3333, 0.3675], ["Ga", 0.8333, 0.6667, 0.3675], ["Ga", 0.8333, 0.1667, 0.3675], ["N", 0.1667, 0.6667, 0.3542], ["N", 0.3333, 1.0, 0.3542], ["N", 0.1667, 0.1667, 0.3542], ["N", 0.3333, 0.5, 0.3542], ["N", 0.5, 0.8333, 0.3542], ["N", 0.5, 0.3333, 0.3542], ["N", 0.6667, 0.6667, 0.3542], ["N", 0.8333, 1.0, 0.3542], ["N", 0.6667, 0.1667, 0.3542], ["N", 0.8333, 0.5, 0.3542], ["N", 0.0, 0.8333, 0.3542], ["N", 1.0, 0.3333, 0.3542], ["H", 0.3333, 1.0, 0.333], ["H", 0.1667, 0.1667, 0.333], ["H", 0.3333, 0.5, 0.333], ["H", 0.5, 0.8333, 0.333], ["H", 0.6667, 0.6667, 0.333], ["H", 0.6667, 0.1667, 0.333], ["H", 0.8333, 0.5, 0.333], ["H", 0.0, 0.8333, 0.333], ["H", 1.0, 0.3333, 0.333], ["Ga", 0.0008, 0.4916, 0.0027], ["Ga", 0.1527, 0.8248, 0.9997], ["Ga", 0.0037, 0.0037, 0.0019], ["Ga", 0.1686, 0.3331, 0.0005], ["Ga", 0.3351, 0.6658, 0.0034], ["Ga", 0.3316, 0.1562, 0.9962], ["Ga", 0.5, 0.4966, 0.9994], ["Ga", 0.6686, 0.8298, 0.0052], ["Ga", 0.4927, 0.9977, 0.9975], ["Ga", 0.6735, 0.3434, 0.9984], ["Ga", 0.8355, 0.6724, 0.0009], ["Ga", 0.833, 0.1634, 0.9969], ["N", 0.1669, 0.6648, 0.0126], ["N", 0.3241, 0.9893, 0.013], ["N", 0.174, 0.1696, 0.0128], ["N", 0.3375, 0.5011, 0.0135], ["N", 0.5021, 0.8345, 0.0127], ["N", 0.4998, 0.3279, 0.0113], ["N", 0.6649, 0.6623, 0.0147], ["N", 0.8325, 0.999, 0.0134], ["N", 0.665, 0.1683, 0.0102], ["N", 0.8378, 0.5044, 0.0134], ["N", 0.9971, 0.8336, 0.0157], ["N", 0.9982, 0.3265, 0.0148], ["Ga", 0.1662, 0.6674, 0.0544], ["Ga", 0.3317, 0.9991, 0.0533], ["Ga", 0.1691, 0.1676, 0.0535], ["Ga", 0.3339, 0.4991, 0.0544], ["Ga", 0.5001, 0.8349, 0.0546], ["Ga", 0.4995, 0.3313, 0.0529], ["Ga", 0.6664, 0.665, 0.055], ["Ga", 0.8346, 0.0017, 0.0544], ["Ga", 0.6668, 0.1673, 0.0524], ["Ga", 0.8331, 0.5003, 0.0543], ["Ga", 0.9998, 0.8333, 0.0551], ["Ga", 0.9995, 0.3315, 0.0545], ["N", 0.0, 0.5, 0.0673], ["N", 0.1667, 0.8333, 0.0673], ["N", 0.0, 0.0, 0.0673], ["N", 0.1667, 0.3333, 0.0673], ["N", 0.3333, 0.6667, 0.0673], ["N", 0.3333, 0.1667, 0.0673], ["N", 0.5, 0.5, 0.0673], ["N", 0.6667, 0.8333, 0.0673], ["N", 0.5, 0.0, 0.0673], ["N", 0.6667, 0.3333, 0.0673], ["N", 0.8333, 0.6667, 0.0673], ["N", 0.8333, 0.1667, 0.0673], ["Ga", 0.0, 0.5, 0.108], ["Ga", 0.1667, 0.8333, 0.108], ["Ga", 0.0, 0.0, 0.108], ["Ga", 0.1667, 0.3333, 0.108], ["Ga", 0.3333, 0.6667, 0.108], ["Ga", 0.3333, 0.1667, 0.108], ["Ga", 0.5, 0.5, 0.108], ["Ga", 0.6667, 0.8333, 0.108], ["Ga", 0.5, 0.0, 0.108], ["Ga", 0.6667, 0.3333, 0.108], ["Ga", 0.8333, 0.6667, 0.108], ["Ga", 0.8333, 0.1667, 0.108], ["N", 0.1667, 0.6667, 0.1214], ["N", 0.3333, 1.0, 0.1214], ["N", 0.1667, 0.1667, 0.1214], ["N", 0.3333, 0.5, 0.1214], ["N", 0.5, 0.8333, 0.1214], ["N", 0.5, 0.3333, 0.1214], ["N", 0.6667, 0.6667, 0.1214], ["N", 0.8333, 1.0, 0.1214], ["N", 0.6667, 0.1667, 0.1214], ["N", 0.8333, 0.5, 0.1214], ["N", 0.0, 0.8333, 0.1214], ["N", 1.0, 0.3333, 0.1214], ["Ga", 0.1667, 0.6667, 0.1621], ["Ga", 0.3333, 1.0, 0.1621], ["Ga", 0.1667, 0.1667, 0.1621], ["Ga", 0.3333, 0.5, 0.1621], ["Ga", 0.5, 0.8333, 0.1621], ["Ga", 0.5, 0.3333, 0.1621], ["Ga", 0.6667, 0.6667, 0.1621], ["Ga", 0.8333, 1.0, 0.1621], ["Ga", 0.6667, 0.1667, 0.1621], ["Ga", 0.8333, 0.5, 0.1621], ["Ga", 0.0, 0.8333, 0.1621], ["Ga", 1.0, 0.3333, 0.1621], ["N", 0.0, 0.5, 0.1754], ["N", 0.1667, 0.8333, 0.1754], ["N", 0.0, 0.0, 0.1754], ["N", 0.1667, 0.3333, 0.1754], ["N", 0.3333, 0.6667, 0.1754], ["N", 0.3333, 0.1667, 0.1754], ["N", 0.5, 0.5, 0.1754], ["N", 0.6667, 0.8333, 0.1754], ["N", 0.5, 0.0, 0.1754], ["N", 0.6667, 0.3333, 0.1754], ["N", 0.8333, 0.6667, 0.1754], ["N", 0.8333, 0.1667, 0.1754], ["Ga", 0.0, 0.5, 0.2161], ["Ga", 0.1667, 0.8333, 0.2161], ["Ga", 0.0, 0.0, 0.2161], ["Ga", 0.1667, 0.3333, 0.2161], ["Ga", 0.3333, 0.6667, 0.2161], ["Ga", 0.3333, 0.1667, 0.2161], ["Ga", 0.5, 0.5, 0.2161], ["Ga", 0.6667, 0.8333, 0.2161], ["Ga", 0.5, 0.0, 0.2161], ["Ga", 0.6667, 0.3333, 0.2161], ["Ga", 0.8333, 0.6667, 0.2161], ["Ga", 0.8333, 0.1667, 0.2161], ["N", 0.1667, 0.6667, 0.2294], ["N", 0.3333, 1.0, 0.2294], ["N", 0.1667, 0.1667, 0.2294], ["N", 0.3333, 0.5, 0.2294], ["N", 0.5, 0.8333, 0.2294], ["N", 0.5, 0.3333, 0.2294], ["N", 0.6667, 0.6667, 0.2294], ["N", 0.8333, 1.0, 0.2294], ["N", 0.6667, 0.1667, 0.2294], ["N", 0.8333, 0.5, 0.2294], ["N", 0.0, 0.8333, 0.2294], ["N", 1.0, 0.3333, 0.2294], ["H", 0.3333, 1.0, 0.2506], ["H", 0.1667, 0.1667, 0.2506], ["H", 0.3333, 0.5, 0.2506], ["H", 0.5, 0.8333, 0.2506], ["H", 0.6667, 0.6667, 0.2506], ["H", 0.6667, 0.1667, 0.2506], ["H", 0.8333, 0.5, 0.2506], ["H", 0.0, 0.8333, 0.2506], ["H", 1.0, 0.3333, 0.2506], ["O", 0.2081, 0.2304, 0.6693], ["O", 0.7154, 0.1095, 0.6624], ["O", 0.7965, 0.3041, 0.7683], ["O", 0.7363, 0.9021, 0.6366], ["O", 0.5904, 0.0054, 0.815], ["N", 0.1888, 0.8559, 0.6235], ["Al", 0.8808, 0.8878, 0.7977], ["O", 0.3469, 0.9924, 0.6679], ["O", 0.1829, 0.7792, 0.8756], ["O", 0.502, 0.9042, 0.8914], ["O", 0.7914, 0.8185, 0.8793], ["Si", 0.3577, 0.6744, 0.8303], ["O", 0.7798, 0.4431, 0.6554], ["O", 0.5147, 0.2248, 0.8166], ["O", 0.5158, 0.737, 0.8147], ["O", 0.4045, 0.5158, 0.7133], ["O", 0.2981, 0.8458, 0.7149], ["O", 0.2212, 0.96, 0.8381], ["O", 0.533, 0.5106, 0.9626], ["Si", 0.1746, 0.8008, 0.8424], ["O", 0.6183, 0.4528, 0.617], ["Si", 0.9477, 0.4858, 0.6558], ["O", 0.2298, 0.8507, 0.7685], ["O", 0.1531, 0.287, 0.6213], ["N", 0.3199, 0.5007, 0.6575], ["O", 0.3067, 0.2168, 0.7834], ["O", 0.438, 0.0963, 0.7435], ["N", 0.2705, 0.2392, 0.8323], ["O", 0.1747, 0.3716, 0.9639], ["Si", 0.5719, 0.0715, 0.8939], ["Al", 0.1715, 0.1519, 0.6362], ["O", 0.6304, 0.3625, 0.7315], ["Si", 0.7026, 0.7821, 0.6619], ["O", 0.5011, 0.8744, 0.7666], ["Si", 0.1932, 0.2136, 0.7045], ["Al", 0.381, 0.9066, 0.7495], ["O", 0.0126, 0.6989, 0.8329], ["Al", 0.9753, 0.3366, 0.7042], ["O", 0.1208, 0.9979, 0.7535], ["O", 0.7175, 0.1327, 0.9119], ["Si", 0.1655, 0.4499, 0.7891], ["Al", 0.2917, 0.1227, 0.7526], ["O", 0.7819, 0.7198, 0.8185], ["O", 0.3504, 0.7714, 0.6619], ["Si", 0.8977, 0.6692, 0.8088], ["O", 0.0055, 0.4712, 0.9637], ["Si", 0.8572, 0.149, 0.9241], ["N", 0.0563, 0.643, 0.6708], ["Si", 0.9618, 0.8358, 0.9502], ["O", 0.4505, 0.9528, 0.9616], ["Si", 0.9252, 0.9329, 0.8947], ["O", 0.5737, 0.5692, 0.8584], ["Si", 0.2532, 0.487, 0.7265], ["O", 0.8011, 0.8649, 0.6885], ["O", 0.9148, 0.7153, 0.6173], ["O", 0.3194, 0.1376, 0.6237], ["Si", 0.412, 0.6634, 0.6438], ["O", 0.7577, 0.4767, 0.9585], ["O", 0.3401, 0.1161, 0.9601], ["O", 0.695, 0.5764, 0.9144], ["O", 0.2953, 0.6626, 0.6199], ["O", 0.0272, 0.7384, 0.7307], ["Si", 0.3443, 0.0056, 0.6347], ["O", 0.7477, 0.6697, 0.653], ["Al", 0.1563, 0.0656, 0.8467], ["O", 0.7853, 0.2094, 0.7132], ["Si", 0.1678, 0.1929, 0.8036], ["Al", 0.645, 0.6586, 0.8879], ["O", 0.2668, 0.5242, 0.8155], ["O", 0.3782, 0.666, 0.8631], ["O", 0.4801, 0.0199, 0.6199], ["Si", 0.4935, 0.2307, 0.7192], ["O", 0.0245, 0.6216, 0.9158], ["O", 0.7458, 0.9139, 0.7882], ["Si", 0.1807, 0.7419, 0.9076], ["O", 0.02, 0.7342, 0.9659], ["O", 0.0329, 0.4718, 0.7922], ["N", 0.3366, 0.2249, 0.7192], ["O", 0.0441, 0.9943, 0.618], ["Si", 0.814, 0.0728, 0.6446], ["O", 0.8017, 0.2847, 0.823], ["Al", 0.6243, 0.1645, 0.8294], ["Si", 0.6712, 0.5007, 0.65], ["Si", 0.3847, 0.8879, 0.6867], ["O", 0.474, 0.1025, 0.9154], ["O", 0.5393, 0.4518, 0.6718], ["O", 0.0191, 0.532, 0.623], ["Si", 0.4235, 0.2971, 0.8133], ["O", 0.0345, 0.9014, 0.6642], ["O", 0.7942, 0.7241, 0.9624], ["Al", 0.0824, 0.6456, 0.7101], ["O", 0.9399, 0.4645, 0.7189], ["Al", 0.1795, 0.6949, 0.6418], ["O", 0.8558, 0.1672, 0.618], ["O", 0.5062, 0.46, 0.8056], ["Al", 0.5954, 0.613, 0.8245], ["N", 0.5378, 0.7049, 0.6701], ["O", 0.9959, 0.3095, 0.9181], ["O", 0.2054, 0.5884, 0.7137], ["Si", 0.3744, 0.0144, 0.9407], ["O", 0.2555, 0.5015, 0.7604], ["N", 0.8809, 0.1853, 0.9601], ["Si", 0.0318, 0.849, 0.6327], ["O", 0.968, 0.8465, 0.9179], ["O", 0.0573, 0.0291, 0.8761], ["O", 0.531, 0.6915, 0.9078], ["Al", 0.1453, 0.358, 0.6561], ["Al", 0.939, 0.5635, 0.9456], ["O", 0.5199, 0.6713, 0.6144], ["O", 0.5963, 0.147, 0.8653], ["Si", 0.0281, 0.3396, 0.9508], ["Si", 0.6554, 0.1215, 0.692], ["O", 0.8204, 0.5086, 0.8003], ["Si", 0.9612, 0.9737, 0.6821], ["O", 0.2807, 0.7638, 0.8259], ["N", 0.9584, 0.7867, 0.7828], ["O", 0.0358, 0.0383, 0.8133], ["Si", 0.8617, 0.3853, 0.7969], ["O", 0.0569, 0.0558, 0.7073], ["O", 0.887, 0.0279, 0.9152], ["O", 0.952, 0.0892, 0.661], ["O", 0.1048, 0.2816, 0.7904], ["O", 0.5446, 0.9586, 0.6984], ["Si", 0.083, 0.8363, 0.7579], ["Si", 0.4288, 0.7355, 0.8938], ["Si", 0.4499, 0.5326, 0.6808], ["O", 0.2886, 0.6847, 0.9131], ["N", 0.9874, 0.362, 0.6663], ["O", 0.0229, 0.9809, 0.9657], ["O", 0.2329, 0.8793, 0.9286], ["Si", 0.5934, 0.8955, 0.7944], ["Al", 0.7818, 0.355, 0.7361], ["O", 0.5586, 0.1938, 0.6917], ["Si", 0.6763, 0.5626, 0.9463], ["N", 0.132, 0.3219, 0.7145]]}, "definitions": "The barrier for holes is the channel's valence edge less the insulator's, and that for electrons is the insulator's conduction edge less the channel's. By our own rule, the glass's valence edge passes over one filled level for every 20 anions, which in oxides usually puts it 0.2 to 0.7 eV under the highest, and with nitrogen can put it further. Its conduction edge passes over up to as many empty levels that are spread over fewer than ten atoms.", "run_times": ["r²SCAN and HSE06 on the channel's crystal (4 atoms): 11 s on 16 vCPUs (Intel Xeon).", "melt, quench and vibrations of the glass with PET-MAD, 6 runs (119 atoms): 1,341 to 2,160 s each on 4 vCPUs (AMD EPYC, Intel Xeon).", "r²SCAN relaxation of the glass in the DFT code, 6 runs (119 atoms): 107 to 405 s each on 16 vCPUs (AMD EPYC, Intel Xeon).", "levels of the glass in the DFT code, once with HSE06 and twice with dielectric-dependent PBE0, 6 runs (119 atoms): 224 to 442 s each on 16 vCPUs (AMD EPYC, Intel Xeon).", "melt and quench of the insulator on the channel with PET-MAD, 10 runs (303 atoms): 1,388 to 3,026 s each on 16 vCPUs (AMD EPYC).", "r²SCAN relaxation of the stack in the DFT code, 10 runs (393 atoms): 323 to 1,605 s each on 16 vCPUs (Intel Xeon)."]}